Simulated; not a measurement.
{"formula": "La3RuSi3", "space_group": "C2/m", "property": "surface energy and work function", "of": {"face": "(0 0 1)", "termination": "LaSi, with La at 1.95 Å beneath it as cut"}, "method": {"name": "r²SCAN on a slab", "program": "dft", "known_error": "In our r²SCAN tests, work functions were 0.2 eV too low on average and up to 0.7 (37 faces of 16 crystals), and five elements' mean surface energies within 21% of measurement; compounds' are untested."}, "notes": ["The surface stress is rough: in our test on one face of a metal, it went from 0.8 to 1.9 N/m with the mesh and the thickness.", "The cut breaks 19.8 La–La (3.89 to 4.02 Å), 15.8 La–Si (3.13 Å) and 4.0 Si–Si (2.47 Å) bonds per nm², for the two new faces together.", "The slab is bare and stoichiometric. A learned potential (PET-OMat) chose its cut and starting positions, from which r²SCAN relaxed it. A reconstruction may have been missed, and no other thickness was tried.", "The remaining notes are on the crystal's structure and ground state.", "r²SCAN can give a metal moments that are too large, or that the real one lacks, and can choose the wrong order."], "caution": "Some of these results are doubtful; see the notes after them.", "values": {"surface_energy_J_per_m2": 0.86, "work_function_eV": 2.54, "tensile_surface_stress_averaged_over_directions_N_per_m": 1.8, "outer_atoms_move_out_from_slab_middle_A": {"La": 0.06, "Si": -0.16}}, "structure": {"cell": {"a": 11.555, "b": 4.371, "c": 14.252, "beta": 112.45}, "sites": [["La", "4i", 0.0218, 0, 0.3789], ["La", "4i", 0.104, 0, 0.9202], ["La", "4i", 0.2494, 0, 0.2256], ["Ru", "4i", 0.2598, 0, 0.5836], ["Si", "4i", 0.3369, 0, 0.4516], ["Si", "4i", 0.4013, 0, 0.9245], ["Si", "4i", 0.434, 0, 0.7572]], "relaxed_in": "r²SCAN", "starting_structure": "a calculated one from the Alexandria database", "slab": {"atoms": 28, "thickness_A": 13.2, "surface_cell": {"a": 4.37, "b": 11.55, "gamma": 90.0}}}, "ground_state": {"method": "r²SCAN", "program": "dft", "energy_above_hull_meV_per_atom": 44, "magnetic_order": "antiferromagnetic", "kind_of_order_is_decided_in_this_method": false}, "notes_on_the_results": {"notes": ["The slab loses the crystal's weak moments, of up to 0.18 μB, so its energy is counted from the crystal without them. A run can lose moments even where they would lower its energy, so a slab with moments may be lower.", "The crystal itself has a stress across the face that comes to 0.4 N/m, so the surface stress may be off by about as much.", "Another cut of this face gives 0.9 J/m², as the mean of its two sides.", "The remaining notes are on the crystal's structure and ground state.", "The magnetic order is undecided, since the lowest states are too close to rank with confidence."]}, "run_times": {"this_property": ["The learned potential PET-OMat, first guess at the structure, which DFT may not use (28 atoms): 8 s on 4 vCPUs (AMD EPYC).", "The learned potential PET-OMat, screening and relaxations of candidate slabs, 5 runs: from 7 s (at most 96 atoms) to 3.1 min (at most 160 atoms, 3 faces) on 16 vCPUs, summing to 7.7 min.", "r²SCAN relaxation in a fixed cell, 5 runs (28 atoms, spin-polarised, cell with vacuum): from 63 s (36 k-points, 6 steps) to 5.3 min (36 k-points, 7 steps) on 16 vCPUs, summing to 13 min.", "r²SCAN relaxation in a fixed cell (140 atoms, 8 k-points, spin-polarised, cell with vacuum, 8 steps): 16 min on 32 vCPUs (Intel Xeon).", "r²SCAN single point, 7 runs (28 atoms): from 39 s (65 k-points, cell with vacuum) to 5.9 min (65 k-points, spin-polarised, cell with vacuum) on 16 vCPUs, summing to 22 min.", "r²SCAN single point (140 atoms, 15 k-points, spin-polarised, cell with vacuum): 8.8 min on 32 vCPUs (AMD EPYC).", "Together these used 25 vCPU-hours.", "These runs were for 4 cuts of its faces together."]}}